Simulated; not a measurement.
{"formula": "Li3Fe2O6", "space_group": "C2/m", "property": "relaxed structure and formation energy", "method": {"name": "r²SCAN+U (U = 2.5 eV on Fe)", "program": "dft", "known_error": "On oxides and halides with a U in our tests, it missed measured formation enthalpies by 0.03 eV per atom and volumes by 1% on average. Its competing phases and elements may have used any of our builds. Put on one zero, their energies agreed within 0.13 meV per atom in nine of ten, but about one magnetic run in fifty ended in another state."}, "notes": ["A learned potential took the relaxation's first steps, and DFT finished it. No distortion of lower symmetry was looked for, except any that an order of spins or orbitals brings, so the crystal may be unstable against one.", "The hull is built from a list of measured and predicted phases of these elements, in the same method. Most of those were relaxed by a learned potential and then loosely by DFT, which in a few left the potential's cell as it was.", "The energies of the metals with a U, and of O₂, F₂ and Cl₂, each have a shift that is fitted to measured formation enthalpies.", "A label such as Li1 counts that element's sites, in the structure's order.", "The formation energy is relative to bcc Li, Fe's fitted energy and O₂'s fitted energy.", "The relaxed crystal is itself among the listed phases, one from the Materials Project.", "r²SCAN+U can choose the wrong magnetic order, or give one to a crystal that really has none."], "caution": "Some of these results are doubtful; see the notes after them.", "structure": {"cell": {"a": 4.947, "b": 8.61, "c": 4.951, "beta": 108.85}, "sites": [["Li", "2a", 0, 0, 0], ["Li", "4g", 0, 0.3516, 0], ["Fe", "4h", 0, 0.1692, 0.5], ["O", "4i", 0.2059, 0, 0.731], ["O", "8j", 0.224, 0.1887, 0.2683]], "relaxed_in": "r²SCAN+U (U = 2.5 eV on Fe)", "before_relaxation": {"source": "a calculated one from the Alexandria database", "space_group": "C2/m", "cell": {"a": 5.097, "b": 8.775, "c": 5.089, "beta": 110.5}, "sites": [["Li", "2a", 0, 0, 0], ["Li", "4g", 0, 0.3506, 0], ["Fe", "4h", 0, 0.1674, 0.5], ["O", "4i", 0.2029, 0, 0.7384], ["O", "8j", 0.2255, 0.1909, 0.2669]]}}, "values": {"formation_energy_eV_per_atom": -1.633, "energy_above_hull_meV_per_atom": 90, "band_gap_eV": 0.0, "states_at_fermi_level_per_eV_per_atom": 0.05, "unenhanced_sommerfeld_coefficient_mJ_per_K2_per_mol_of_atoms": 0.13, "density_g_per_cm3": 3.8, "volume_Å3_per_atom": 9.07, "magnetic_order": "antiferromagnetic", "kind_of_order_is_decided_in_this_method": true, "net_moment_μB_per_formula_unit": 0.0, "dimensions_of_bonding": 3, "is_polar": false, "nearest_neighbours_Å": {"Fe–O": 1.84, "Li–O": 1.92}, "neighbours": {"Li1": "6 O (2 at 1.92 and 4 at 2.16 Å, the nearest two 180° apart) [LiO₆ octahedron, uneven bonds, angles 82 to 98°]", "Li2": "6 O (2 at 2.00, 2 at 2.07 and 2 at 2.22 Å) [LiO₆ octahedron, uneven bonds, angles 79 to 104°]", "Fe": "6 O (2 at 1.84, 2 at 1.91 and 2 at 1.93 Å) [FeO₆ octahedron, angles 82 to 101°]", "O1": "3 Li (1 at 1.92 and 2 at 2.07 Å) and 2 Fe at 1.93 Å", "O2": "2 Fe at 1.84 and 1.91 Å and 3 Li (1 at 2.00, 1 at 2.16 and 1 at 2.22 Å)"}, "shortest_distances_of_other_pairs_Å": {"Li–Li": 2.55, "Fe–Fe": 2.84, "Li–Fe": 2.87}, "lowest_mixture_of_other_formulas": [{"formula": "Li2FeO3", "space_group": "P-1", "share_of_atoms": 0.545, "formation_energy_eV_per_atom": -1.86, "structure_is_from": "the Materials Project"}, {"formula": "LiFeO2", "space_group": "I4_1/amd", "share_of_atoms": 0.364, "formation_energy_eV_per_atom": -1.949, "structure_is_from": "the Materials Project"}, {"formula": "O2", "share_of_atoms": 0.091}], "energy_above_that_mixture_meV_per_atom": 90}, "notes_on_the_results": {"notes": ["The states at the Fermi level are averaged over about 0.1 eV. Its bands overlap so little that this average may be what gives it most of them, so they and the Sommerfeld coefficient are only rough.", "Through its 6 O, each Li shares edges with 6 Li and 4 Fe, and corners with 4 Fe. Through its 6 O, Fe shares edges with 6 Li and 3 Fe, and corners with 6 Li.", "Another structure of this formula, one from the Materials Project in space group P1, lies 5 meV per atom below the crystal. That structure has a formation energy of −1.638 eV per atom and 9.1 Å³ per atom, and is listed with 11 atoms in its primitive cell. On its own mesh of k-points, that structure's gap is 0.6 eV in r²SCAN+U (a full calculation may find another magnetic order, and a gap that differs by about 1 eV).", "Against the structure on which the magnetic orders were first compared, the lowest one's relaxation strains the crystal by up to 1.4%.", "Occupations of the d shells' natural orbitals, out of 1 for each spin, with U = 2.5 eV on Fe: Fe, majority 1.00 × 2, 0.99, 0.87, 0.70 and minority 0.39, 0.36, 0.20, 0.19, 0.15.", "The electrons with a U may settle in several states, and this is the lowest that a search found in this cell.", "Any gap is under 0.05 eV, as the valence and conduction bands touch or nearly do.", "The crystal comes out as a metal with its U, which suits insulators: a U favours moments, and an order of charges or orbitals that would open a gap can be missed."]}, "run_times": {"relaxation_and_ground_state": ["The learned potential PET-OMat, first guess at the structure, which DFT may not use (11 atoms): 8 s on 4 vCPUs (Intel Xeon).", "r²SCAN+U single point, 27 runs: from 12 s (11 atoms, 100 k-points, spin-polarised) to 58 s (11 atoms, 96 k-points, spin-polarised) on 4 vCPUs (Intel Xeon), summing to 12 min.", "r²SCAN+U single point, 16 runs (spin-polarised): from 6 s (11 atoms, 288 k-points, light settings) to 35 s (11 atoms, 864 k-points) on 16 vCPUs, summing to 4.0 min.", "r²SCAN+U search for the lowest filling of the orbitals, 4 runs (spin-polarised, light settings): from 9 s (22 atoms, 12 k-points) to 4.1 min (11 atoms, 3×3×3 k-mesh) on 4 vCPUs (Intel Xeon), summing to 6.4 min.", "r²SCAN+U relaxation, 7 runs (spin-polarised): from 13 s (11 atoms, 448 k-points, 7 steps) to 59 s (22 atoms, 224 k-points, 9 steps) on 16 vCPUs, summing to 4.2 min.", "r²SCAN+U single point with band energies, 2 runs (22 atoms, 500 k-points, spin-polarised): 44 s (bands at 35 k-points) and 57 s (bands at 345 k-points) on 16 vCPUs (Intel Xeon).", "Together these used 3.9 vCPU-hours."]}}